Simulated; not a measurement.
{"formula": "Na2PaPuTe4", "space_group": "P2/m", "property": "relaxed structure and formation energy", "method": {"name": "r²SCAN+rVV10", "program": "dft", "known_error": "On compounds of Pa to Cm in our tests, with or without rVV10, it missed over 50 measured formation enthalpies by 0.07 to 0.08 eV per atom and 147 volumes by 2.2% on average."}, "notes": ["A learned potential took the relaxation's first steps, and DFT finished it. No distortion of lower symmetry was looked for, except any that an order of spins or orbitals brings, so the crystal may be unstable against one.", "The values with spin–orbit coupling rest on a further run, with no atom moved and the spins started along c. All the others leave it out. With Pa to Cm we haven't tested the coupling's effect on the formation energy against measurement, and it can differ much between functionals and between programs.", "The hull is built from a list of measured and predicted phases of these elements, in the same method. Most of those were relaxed by a learned potential and then loosely by DFT, which in a few left the potential's cell as it was.", "In our tests the cohesive energies of Th to Cm missed by up to 1 eV per atom.", "The density takes Pu's mass number as 244.", "The states at the Fermi level are averaged over about 0.1 eV.", "A label such as Na1 counts that element's sites, in the structure's order.", "The formation energy is relative to bcc Na, tetragonal Pa, distorted δ-Pu (not its usual form, antiferromagnetic in r²SCAN+rVV10, unlike the real metal) and trigonal Te.", "Our list of phases has no other structure of this formula, so none was compared.", "Few compounds of Pa have been made, so a missing competing phase is likelier than usual.", "A partly filled 5f shell has several states in r²SCAN, and a calculation can end in one that is up to 0.1 eV per atom above the lowest, with another gap and another ranking of the magnetic orders. In our tests, r²SCAN's volumes for metals with moments on uranium, plutonium or americium ran from 6% too small to 15% too large.", "The moments on protactinium and plutonium are the spins alone, without the orbital moment, which opposes the spin and is usually as large or larger. The real moments on protactinium and plutonium, and their order, may be quite different, and in many such metals they vanish. With five 5f electrons plutonium's real moment is about 1 μB at most, and with six it is zero, so a larger spin here doesn't mean a larger real moment.", "Protactinium and plutonium have no stable isotopes, so this crystal is radioactive.", "DFT can miss strong correlation in the 5f bands of protactinium and plutonium, so the real states at the Fermi level may be quite different.", "r²SCAN+rVV10 can give a metal moments that are too large, or that the real one lacks, and can choose the wrong order."], "values": {"formation_energy_eV_per_atom": -1.23, "energy_above_hull_meV_per_atom": 6, "cohesive_energy_eV_per_atom": 4.09, "band_gap_eV": 0.0, "states_at_fermi_level_per_eV_per_atom": 0.66, "unenhanced_sommerfeld_coefficient_mJ_per_K2_per_mol_of_atoms": 1.56, "density_g_per_cm3": 6.63, "volume_Å3_per_atom": 32.31, "magnetic_order": "ferromagnetic", "kind_of_order_is_decided_in_this_method": true, "net_moment_μB_per_formula_unit": 7.0, "formation_energy_with_spin_orbit_eV_per_atom": -1.206, "band_gap_with_spin_orbit_eV": 0.0, "states_at_fermi_level_with_spin_orbit_per_eV_per_atom": 0.69, "dimensions_of_bonding": 3, "is_polar": false, "nearest_neighbours_Å": {"Pa–Te": 3.12, "Pu–Te": 3.17, "Na–Te": 3.19}, "neighbours": {"Na1": "6 Te (2 at 3.19 and 4 at 3.20 Å) [NaTe₆ octahedron]", "Na2": "6 Te (4 at 3.23 and 2 at 3.25 Å) [NaTe₆ octahedron]", "Pa": "6 Te (2 at 3.12 and 4 at 3.14 Å) [PaTe₆ octahedron]", "Pu": "6 Te at 3.17 Å [PuTe₆ octahedron]", "Te1": "2 Pa at 3.14 Å, 1 Pu at 3.17 Å and 3 Na (1 at 3.19 and 2 at 3.23 Å)", "Te2": "1 Pa at 3.12 Å, 2 Pu at 3.17 Å and 3 Na (2 at 3.20 and 1 at 3.25 Å)"}, "lowest_mixture_of_other_formulas": [{"formula": "Na2PaTe3", "space_group": "C2/m", "share_of_atoms": 0.636, "formation_energy_eV_per_atom": -1.164, "structure_is_from": "Alexandria"}, {"formula": "NaPu2Te3", "space_group": "Immm", "share_of_atoms": 0.228, "formation_energy_eV_per_atom": -1.407, "structure_is_from": "Alexandria"}, {"formula": "Pu3Te4", "space_group": "I-43d", "share_of_atoms": 0.114, "formation_energy_eV_per_atom": -1.486, "structure_is_by_analogy": true}, {"formula": "Pa7Te", "space_group": "Fm-3m", "share_of_atoms": 0.022, "formation_energy_eV_per_atom": -0.245, "structure_is_from": "Alexandria"}], "energy_above_that_mixture_meV_per_atom": 6}, "structure": {"cell": {"a": 7.773, "b": 4.458, "c": 7.883, "beta": 108.87}, "sites": [["Na", "1a", 0, 0, 0], ["Na", "1e", 0.5, 0.5, 0], ["Pa", "1f", 0, 0.5, 0.5], ["Pu", "1g", 0.5, 0, 0.5], ["Te", "2m", 0.2433, 0, 0.7419], ["Te", "2n", 0.2473, 0.5, 0.2575]], "relaxed_in": "r²SCAN+rVV10", "before_relaxation": {"source": "a calculated one from the Alexandria database", "space_group": "P2/m", "cell": {"a": 7.723, "b": 4.427, "c": 8.013, "beta": 108.41}, "sites": [["Na", "1a", 0, 0, 0], ["Na", "1e", 0.5, 0.5, 0], ["Pa", "1f", 0, 0.5, 0.5], ["Pu", "1g", 0.5, 0, 0.5], ["Te", "2m", 0.2414, 0, 0.737], ["Te", "2n", 0.2484, 0.5, 0.2635]]}}, "notes_on_the_results": {"notes": ["Through its 6 Te, Na1 shares edges with 6 Na, 4 Pa and 2 Pu, and corners with 6 Pu. Through its 6 Te, Na2 shares edges with 6 Na, 2 Pa and 4 Pu, and corners with 6 Pa. Through its 6 Te, Pa shares edges with 6 Na, 2 Pa and 4 Pu, and corners with 6 Na. Through its 6 Te, Pu shares edges with 6 Na, 4 Pa and 2 Pu, and corners with 6 Na."]}, "run_times": {"relaxation_and_ground_state": ["The learned potential PET-OMat, first guess at the structure, which DFT may not use (8 atoms): 8 s on 4 vCPUs (Intel Xeon).", "r²SCAN+rVV10 single point (8 atoms, 36 k-points, spin-polarised): 7.1 min on 4 vCPUs (Intel Xeon).", "r²SCAN+rVV10 single point, 22 runs (spin-polarised): from 52 s (8 atoms, 210 k-points, light settings) to 26 min (16 atoms, 105 k-points, light settings) on 16 vCPUs, summing to 2.5 h.", "r²SCAN+rVV10 relaxation (8 atoms, 144 k-points, spin-polarised, 6 steps): 4.3 min on 16 vCPUs (Intel Xeon).", "r²SCAN+rVV10 single point with band energies, 4 runs (8 atoms, 392 k-points, spin-polarised): from 2.0 min (bands at 15 k-points) to 5.3 min (bands at 10 k-points) on 16 vCPUs, summing to 12 min.", "r²SCAN+rVV10 single point with density of states (8 atoms, 80 k-points, 640-point k-mesh for the density of states, spin-polarised): 3.2 min on 16 vCPUs (Intel Xeon).", "r²SCAN+rVV10+SOC single point with density of states (8 atoms, 80 k-points, 640-point k-mesh for the density of states): 13 min on 16 vCPUs (Intel Xeon).", "Together these used 49 vCPU-hours."]}}